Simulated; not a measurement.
{"formula": "HfRh4Al3", "space_group": "R-3m", "property": "surface energy and work function", "of": {"face": "(0 0 0 1)", "terminations": ["Al, with Rh at 0.84 Å, Al at 1.72 Å, Rh at 2.55 Å and Hf at 3.54 Å beneath it as cut", "Rh, with Al at 0.88 Å, Rh at 1.71 Å and Hf at 2.70 Å beneath it as cut"]}, "method": {"name": "r²SCAN on a slab", "program": "dft", "known_error": "In our r²SCAN tests, work functions were 0.2 eV too low on average and up to 0.7 (37 faces of 16 crystals), and five elements' mean surface energies within 21% of measurement; compounds' are untested."}, "notes": ["The surface stress is rough: in our test on one face of a metal, it went from 0.8 to 1.9 N/m with the mesh and the thickness.", "The cut breaks 37.1 Rh–Al (2.55 to 2.63 Å), 18.6 Al–Al (3.03 Å) and 18.6 Rh–Rh (3.01 Å) bonds per nm², for the two new faces together.", "The slab's two sides differ, so its energy and stress are their means, and any pair of numbers is in the order of the terminations.", "The slab is bare and stoichiometric. A learned potential (PET-OMat) chose its cut and starting positions, from which r²SCAN relaxed it, with its middle held. A reconstruction may have been missed, and no other thickness was tried.", "The values leave out spin–orbit coupling."], "values": {"mean_surface_energy_J_per_m2": 2.1, "work_function_eV": [4.74, 4.54], "mean_tensile_surface_stress_averaged_over_directions_N_per_m": 2.1, "outer_atoms_move_out_from_slab_middle_A": [{"Al": -0.1}, {"Rh": -0.23}]}, "structure": {"cell": {"a": 4.319, "c": 21.245}, "sites": [["Hf", "3a", 0, 0, 0], ["Rh", "6c", 0, 0, 0.1271], ["Rh", "6c", 0, 0, 0.3798], ["Al", "3b", 0, 0, 0.5], ["Al", "6c", 0, 0, 0.2475]], "relaxed_in": "r²SCAN", "starting_structure": "a calculated one from the Alexandria database", "slab": {"atoms": 16, "thickness_A": 14.2, "surface_cell": {"a": 4.32, "b": 4.32, "gamma": 120.0}}}, "ground_state": {"method": "r²SCAN", "program": "dft", "energy_above_hull_meV_per_atom": 35, "magnetic_order": "none"}, "notes_on_the_results": {"notes": ["Another cut of this face gives 2.05 J/m², as the mean of its two sides.", "Another cut of this face gives 2.27 J/m²."]}, "run_times": {"this_property": ["The learned potential PET-OMat, first guess at the structure, which DFT may not use (8 atoms): 10 s on 4 vCPUs (AMD EPYC).", "The learned potential PET-OMat, screening and relaxations of candidate slabs, 3 runs (at most 112 atoms): from 28 s (1 face) to 3.2 min (15 faces) on 16 vCPUs (AMD EPYC), summing to 4.5 min.", "r²SCAN relaxation in a fixed cell, 6 runs (cell with vacuum, 5 steps): from 9 s (16 atoms, 81 k-points) to 3.5 min (48 atoms, 25 k-points) on 16 vCPUs, summing to 6.8 min.", "r²SCAN single point, 9 runs: from 24 s (8 atoms, 1,984 k-points) to 1.9 min (16 atoms, 1,040 k-points) on 16 vCPUs, summing to 10 min.", "r²SCAN single point, 2 runs: 76 s (16 atoms, 169 k-points, cell with vacuum) and 93 s (8 atoms, 1,690 k-points) on 4 vCPUs (Intel Xeon).", "Together these used 5.9 vCPU-hours.", "These runs were for 6 cuts of its faces together."]}}